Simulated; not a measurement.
{"material": "amorphous Si₇₈Al₂₂ oxynitride with 60% N", "nominal_atomic_percent": {"Al": 8.97, "N": 35.55, "O": 23.7, "Si": 31.79}, "how_its_cells_were_made": "The learned potential PET-MAD-S 1.6 cooled 6 melts of about 98 atoms (starting temperature 3800 to 4400 K) at 84 to 96 K/ps, with its pressure corrected to DFT's, to 45% of their starting temperature, and then to 300 K in a few ps. VASP, in r²SCAN+rVV10 without spin, then relaxed each glass's atoms and volume at 0 K. Springs kept the hot anions from pairing. So fast a quench leaves more disorder than a real glass has, and the composition may really crystallise or unmix.", "cell": "Number 6 of 6. One cell's values scatter about the glass's.", "atoms_in_the_cell": {"Al": 9, "N": 35, "O": 25, "Si": 32}, "structure": {"method": "A learned potential's quench, last relaxed in r²SCAN+rVV10 by our DFT code.", "cubic_cell_side_angstrom": 10.488, "positions_angstrom": {"Al": [[1.49, 0.67, 0.33], [3.01, 6.0, 1.35], [2.05, 3.44, 0.9], [6.7, 1.69, 2.95], [9.38, 8.69, 1.82], [3.08, 2.45, 8.58], [6.15, 6.05, 7.33], [4.2, 1.34, 1.86], [2.25, 2.77, 5.38]], "N": [[6.56, 6.68, 2.75], [6.75, 4.84, 0.5], [2.25, 6.51, 5.99], [4.86, 1.72, 8.54], [9.47, 4.0, 0.91], [2.21, 2.16, 10.1], [0.19, 5.4, 4.53], [6.03, 8.97, 4.42], [2.23, 4.17, 8.06], [10.35, 6.95, 1.9], [0.47, 1.65, 1.69], [1.82, 1.22, 4.41], [4.41, 8.87, 9.58], [2.48, 7.75, 0.8], [7.5, 2.36, 9.68], [10.31, 5.46, 7.17], [6.55, 7.49, 9.74], [3.04, 1.57, 6.67], [8.37, 3.84, 5.86], [8.07, 9.21, 3.01], [7.96, 2.3, 1.87], [4.4, 6.88, 4.89], [3.13, 9.39, 5.1], [1.96, 7.3, 3.39], [3.41, 4.1, 4.81], [7.48, 1.21, 4.52], [9.7, 0.66, 9.15], [9.69, 3.41, 8.34], [5.82, 7.9, 7.18], [0.78, 10.16, 6.75], [1.45, 4.96, 1.87], [7.54, 5.38, 8.23], [1.62, 9.71, 9.55], [6.87, 10.16, 9.03], [8.41, 9.48, 5.92]], "O": [[0.01, 7.8, 5.76], [5.97, 4.5, 4.23], [8.41, 5.05, 3.54], [4.73, 6.65, 0.83], [2.88, 2.61, 2.35], [4.88, 0.46, 3.32], [4.69, 5.22, 7.03], [5.21, 0.16, 6.09], [0.74, 5.61, 9.87], [0.74, 3.15, 6.11], [3.11, 4.84, 10.45], [2.63, 6.99, 8.78], [8.8, 9.1, 0.26], [5.26, 2.7, 2.77], [4.38, 5.0, 2.33], [5.68, 8.92, 1.61], [5.45, 1.18, 0.63], [8.07, 1.57, 7.2], [5.86, 2.6, 6.15], [6.97, 6.51, 5.46], [9.64, 8.92, 8.2], [9.94, 2.99, 3.63], [8.93, 6.33, 10.38], [0.48, 9.43, 2.07], [2.67, 0.29, 1.77]], "Si": [[2.21, 5.45, 9.19], [5.91, 8.74, 8.61], [6.11, 1.26, 9.62], [5.75, 7.7, 5.53], [7.82, 3.41, 0.56], [2.73, 8.37, 9.72], [8.82, 4.61, 7.42], [1.35, 8.09, 1.97], [9.64, 2.66, 2.05], [0.82, 5.96, 3.08], [2.85, 7.67, 4.83], [7.04, 5.66, 4.04], [6.6, 8.4, 2.84], [7.79, 10.01, 4.54], [4.58, 3.93, 3.61], [5.3, 8.08, 0.29], [3.67, 5.52, 5.81], [4.81, 1.54, 6.87], [9.43, 4.22, 4.53], [0.45, 10.13, 8.44], [8.8, 2.02, 8.59], [2.12, 0.24, 5.78], [7.46, 2.29, 5.88], [0.56, 6.3, 5.94], [9.86, 9.1, 6.45], [7.48, 6.04, 9.81], [10.21, 5.57, 0.65], [0.64, 3.94, 7.51], [1.76, 1.34, 2.76], [4.69, 10.08, 4.66], [5.77, 5.65, 1.6], [8.56, 9.81, 9.36]]}}, "density": {"method": "The volume that VASP's r²SCAN+rVV10 gave after the learned potential's quench.", "known_error": "It was 4% from the measured density (root mean square) in 45 oxide glasses and dense films.", "g_per_cm3": 2.92}, "thermal_conductivity": {"method": "Calculated by the harmonic theory of Allen and Feldman, in r²SCAN+rVV10 without spin, by our plane-wave PAW DFT code. That relaxed the cell's atoms again at its volume, to 0.003 eV/Å, and found its force constants by perturbation theory, at 500 eV and Γ. They were interpolated to 4×4×4 wavevectors, with the long-ranged forces of the Born charges. A mode's diffusivity sums its couplings to the others by the heat flux, and we gave that sum's delta function a Gaussian's standard deviation of 1.7 meV, which is four spacings of the lower half of the modes. The modes have Bose–Einstein statistics, and the structure is frozen at every temperature. Anharmonicity, the long free paths of sound waves, any electrons' heat and a film's interfaces are left out.", "known_error": "It usually reads low, and it failed its check on films. For about 55 bulk oxide glasses at room temperature, it gave a median 0.8 of the measured value, and 0.65 to 1.1 for eight in ten. About a quarter of those were measured as diffusivities, which we multiplied by our own heat capacities. For 19 oxide and nitride films the median was 0.8 too, but that range was 0.5 to 1.6, and it predicted the changes between one laboratory's films no better than assuming none. In–Zn and In–Ga–Zn oxides read 0.45 to 0.75, and no oxide of Hf or Zr could be checked. Other temperatures are nearly unchecked, and the cold values can be much lower still, as Si₃N₄'s was at 100 K.", "at_300_k_w_per_m_k": 1.25, "along_x_y_and_z_at_300_k_w_per_m_k": [1.31, 1.15, 1.3], "by_temperature_w_per_m_k": {"100 K": 0.484, "150 K": 0.761, "200 K": 0.974, "250 K": 1.13, "300 K": 1.25, "400 K": 1.42, "500 K": 1.52, "600 K": 1.58}}, "dielectric_response": {"method": "Perturbation theory in r²SCAN+rVV10 by our DFT code, on a shifted 2×2×2 mesh, with the ions' part from the harmonic modes at Γ. One soft mode can dominate that part in a cell.", "known_error": "These weren't themselves checked against measurements. In 356 oxide cells both constants were a median 2% above those of a method in VASP, whose static constant erred by about 25% against measured oxides. That one was 1.6 to 1.8 times too high for five of nine films with much La or Zr, and only 0.4 to 0.6 of the four highest measured constants, those of Nb₂O₅, SrTa₂O₆, LaLuO₃ and a bismuth borate.", "electronic_dielectric_constant": 3.44, "static_dielectric_constant": 8.19, "mean_born_charges_e": {"Al": 2.83, "N": -2.31, "O": -1.93, "Si": 3.23}}, "run_times": ["r²SCAN+rVV10 relaxation, perturbation theory with a field and Allen–Feldman sums in our DFT code (101 atoms): 382 s on 16 vCPUs (AMD EPYC)."]}